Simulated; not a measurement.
{"formula": "Cr2AlC", "space_group": "R3m", "property": "electric field gradients and quadrupole couplings", "method": {"name": "r²SCAN", "program": "dft", "known_error": "In our tests on 74 crystals, none a known magnet or with a U, 83 quadrupole couplings lay typically 10% from the measured ones, but small ones can be far off, and in four salts with nearly degenerate d orbitals Fe's Mössbauer splittings were mostly 1.6 to 3 times too large."}, "notes": ["The gradients are for atoms at rest. Vzz is the tensor's principal value of largest size. A coupling is the size of eQVzz/h, for the isotope's tabulated quadrupole moment Q (Stone, IAEA, INDC(NDS)-0833, 2021). A site's number counts its element's sites in the structure's order.", "The gradients are those of the magnetic state, whose order, uneven filling of the orbitals or slight distortion can give a site a gradient or an asymmetry that the structure's symmetry forbids. Where it makes a site's atoms differ, the largest is given. An NQR line leaves out the hyperfine field of that order, which would split it.", "The remaining notes are on the crystal's structure and ground state.", "r²SCAN puts the magnetic metals Cr, Fe and Co too low in energy beside many of their compounds, so one that has been made can seem unstable, most of all where that element is among its competing phases.", "r²SCAN can give a metal moments that are too large, or that the real one lacks, and can choose the wrong order."], "caution": "Some of these results are doubtful; see the notes after them.", "structure": {"cell": {"a": 2.847, "c": 19.235}, "sites": [["Cr", "3a", 0, 0, 0], ["Cr", "3a", 0, 0, 0.2192], ["Al", "3a", 0, 0, 0.4424], ["C", "3a", 0, 0, 0.6099]], "relaxed_in": "r²SCAN", "starting_structure": "a calculated one from the Alexandria database"}, "values": {"sites": {"Cr1": {"Vzz_1e21_V_per_m2": 0.88, "asymmetry": 0.69, "isotope": "53Cr", "quadrupole_coupling_size_MHz": 3.18, "highest_NQR_line_MHz": 1.71}, "Cr2": {"Vzz_1e21_V_per_m2": -0.9, "asymmetry": 0.77, "isotope": "53Cr", "quadrupole_coupling_size_MHz": 3.25, "highest_NQR_line_MHz": 1.78}, "Al": {"Vzz_1e21_V_per_m2": -3.08, "asymmetry": 0.02, "Vzz_axis": "along c", "isotope": "27Al", "quadrupole_coupling_size_MHz": 10.9, "highest_NQR_line_MHz": 3.28}, "C": {"Vzz_1e21_V_per_m2": 0.54, "asymmetry": 0.46}}}, "ground_state": {"method": "r²SCAN", "program": "dft", "energy_above_hull_meV_per_atom": 18, "magnetic_order": "antiferromagnetic"}, "notes_on_the_results": {"notes": ["By Löwdin's projections, Al's p orbital along the axis of Vzz holds 0.92 electrons, and the two across it 0.68 each on average. These counts move charge from anions to cations, so they compare only between sites with like neighbours, and to about 0.03 electron. In our tests such counts followed large changes of a gradient, but not always those of about 10%.", "At Cr1, Cr2 and C, a coarser mesh of k-points may change the gradient by up to a quarter, or by 0.04 × 10²¹ V/m² where it is small.", "The remaining notes are on the crystal's structure and ground state.", "The crystal lies 18 meV per atom above another structure of this formula, one from the Materials Project in space group P6_3/mmc.", "In its magnetic order, a distortion strains the crystal by up to 0.8% and shifts atoms by up to 0.03 Å, which is averaged out in the structure that is given."]}, "run_times": {"this_property": ["r²SCAN single point with electric field gradients, 2 runs (8 atoms, spin-polarised): 56 s (1,950 k-points) and 97 s (4,320 k-points) on 16 vCPUs (AMD EPYC).", "r²SCAN single point (8 atoms, 968 k-points, spin-polarised): 41 s on 16 vCPUs (Intel Xeon).", "Together these used 52 vCPU-minutes."]}}